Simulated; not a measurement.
{"title": "A matched pair for the selective deposition of Ru: Ru(acac)₃, with BuSH as the inhibitor, on Cu(111) and on Si₃N₄", "precursor": "Ru(acac)₃ [tris(acetylacetonato)ruthenium]", "inhibitor": "BuSH [butanethiol]", "co-reactant": "H₂ [hydrogen]", "series": ["Selective deposition: each precursor, after BuSH [butanethiol], on two surfaces. The first is bare Cu(111), and the second is amorphous Si₃N₄ with 4.3 NH₂ and 4.3 NH per nm²", "Selective deposition: Ru(acac)₃ [tris(acetylacetonato)ruthenium], after each inhibitor, on two surfaces. The first is bare Cu(111), and the second is amorphous Si₃N₄ with 4.3 NH₂ and 4.3 NH per nm²"], "method": "Plane-wave PAW DFT, on periodic slabs. Learned potentials quenched any glass and proposed the poses and paths, and r²SCAN+rVV10 refined the lowest, so it gives the structures, bond lengths and charges. The other functionals' energies are single points on those structures, with hybrids only where the slab has a gap. A lower pose or path may exist, and only a few sorts of first reaction were searched. On a layer those were up to three sorts at what is left of the surface, and one attack on the inhibitor.", "known_errors": "Such calculations failed our test of whether they predict a measured selectivity. A kinetic rule, which we fixed beforehand, turned their energies into a call of growth on one surface, on the other, or with no selectivity. It was right for 22 of 50 published cases (44%), where always saying “no selectivity” is right for 25. Of the 25 selective cases it got 6 and had 3 backwards, and it called 9 of the other 25 selective. Where all the functionals agreed it was right for 19 of 38. On 24 further cases it got 11, as does that same guess. This tests the slabs, the energies and that rule together, and says nothing of any one energy's accuracy. The simpler comparisons of rates that are given here weren't tested themselves, and neither they nor the methods' agreement should be read as a forecast of whether or where a film grows. Each surface is one small, ideal patch, which is taken to stay as it is. A rate is that of the most reactive site that was found, however scarce, so a face with few such sites can seem as reactive as one with many. Steps, grain boundaries, dirt, later reactions, the precursor's decomposition in the gas and the growth of nuclei are left out, so a ratio of first steps' rates isn't a film's selectivity. This method's transition states missed our check against measurements: r²SCAN+rVV10 put 18 of 19, mostly of small molecules on silicon and metals, lower against the gas than experiments do, and was off by 0.38 eV on average (76% of their mean size, or 3.7 decades in a rate at 250 °C), and rev-vdW-DF2 by 0.30 eV (59%). A second check judged r²SCAN+rVV10's mean errors by pass marks that we fixed beforehand. Its measurements are mostly of small molecules, and its desorptions mostly of weakly bound ones, near 200 K. The 55 free-energy barriers to desorption from metals were 22% off, mostly too high, which passes, but is no better than guessing one value for all (rev-vdW-DF2 was 30% off, mostly too low, and misses). Without Au and Ag r²SCAN+rVV10's error is 32%, which would miss. The 31 on bare oxides and graphite were 18% off, which passes (rev-vdW-DF2 was 29% off, and misses). The 20 prefactors of desorption were 1.5 decades off, mostly too high, which only just passes, but is no better than guessing one value for all. The 16 free-energy barriers to a first reaction on metals were 26% off, mostly too low, which misses (rev-vdW-DF2 was 26% off, mostly too low, and misses). The 14 free-energy barriers to a layer's decomposition on metals were 51% off, mostly too high, which misses, and is no better than guessing one value for all (rev-vdW-DF2 was 50% off, and misses). The worst was four times too high, in a perfect layer that left its fragments no free site, and 3 more layers gave no value. The 10 chances that a precursor reacts at a collision were 4.2 decades off, too high in 8, which misses, and is no better than guessing one value for all (rev-vdW-DF2 was 4.0 decades off, too high in 8, and misses). About half of those references are our estimates from the dose that saturates a face, whereas the calculation is for its best site. The 12 chances that H₂ or CH₄ reacts at a collision with a metal were 1.6 decades off, too high in 12, which passes (rev-vdW-DF2 was 1.0 decades off, too high in 10, and passes). The 43 full layers' densities were 27% off, which misses. On metals the outcome was right for 42 of 43 molecules that react on heating, and 18 of 27 that leave whole, which misses. Another 5 of its slowest cases hadn't ended. No rate was checked for a precursor of Mo, Ru or Hf, on a native oxide, or for any precursor on a layer. The Si₃N₄ slab isn't in its lowest form. The values here count from the slab as it was prepared, unless they say otherwise.", "definitions": "Energies are electronic ones, in eV, with no zero-point term. A binding energy, a top and a reaction energy count from the surface and the molecule apart, and are negative where they lie lower. A reaction's top is its highest saddle, or what stands in for one, and its products may lie higher still. Its barrier is that top above the whole molecule's bound state, as it's given. No barrier was searched between that state and the gas or a path's start, so the desorption barrier is taken as the binding's size. A reaction's values are those of the site where its path was followed, and its product may lie lower at another. A table of the fastest reaction's rates takes each method's own fastest at each temperature. But on a layer each reaction's way in from the gas was followed too, and gives the top where it's the harder step. A layer's loss counts from the intact layer, with any co-reactant apart. It's that of one of the better-held molecules, so a weaker one may go sooner, and the last ones later. A method that has no value for it is given r²SCAN+rVV10's in the fates. Those and the uptakes are a freshly dosed layer's, before any co-reactant. A star marks what is bound to the surface, and ·H a molecule or ligand that has taken up a hydrogen.", "rates": {"about": "Rates are by transition-state theory, from each named method's energies on r²SCAN+rVV10's structures, with a value for each temperature. The spread is the range of the methods' logarithms. rev-vdW-DF2 and optB88-vdW are close kin, so their agreement shows little. Gases are ideal, with their translation, rigid rotation, symmetry number and spin. Calculated vibrations are r²SCAN+rVV10's harmonic ones, of the whole molecule and of the surface's light atoms that it engages. A small imaginary one counts as real, and any under 50 cm⁻¹ is raised to that. Estimated vibrations come from a rule of ours, which turns a gas's rigid motions into soft vibrations and is fitted to calculated ones, so their prefactors are only typical ones. On 919 calculated states, most of them outside that fit, it misses the free energy's thermal part by 12% on average (about 13-fold in a rate at 280 °C), and by far more with bulky ligands, so it's shifted to match a like calculated state where there is one. For a bulky precursor that is bonded or reacting on an insulator's layer, that shift instead comes from fits of ours to how tightly its structure is held, made on about 4,000 calculated states. With each face left out in turn, they miss those states' thermal part by 5% on average (about threefold in a rate at 250 °C). They're less sure in the most crowded states, and at a top that is no saddle. On a conductor's layer the same fits are used, and are less sure, since they were made on insulators. They're corrected there by half of their mean miss on the clean face, for that precursor or else for others. Every site is taken to cover 0.2 nm², to match the calculated one, to ignore its neighbours and to trap each molecule that strikes it while it's empty. Desorption follows from that by detailed balance. “At once” marks a constant over kT/h, about 10¹³ s⁻¹, where this theory fails and no spread is given. A reaction's rate is how fast an unreacted site is converted for good, if that were its only reaction. A product can fall back until its by-product leaves, or until a further step uses it up, which is assumed to take a second. Only the time that a site spends unreacted is counted, so a rate can exceed that step's. A layer's group that leaves as a molecule counts as lost only once it's in the gas. An H atom that splits off an arriving molecule on a metal is assumed not to return. The rate includes the wait for a molecule, so it can't exceed the collisions, and methods that all reach that limit may still differ on the barrier. Tunnelling, other conformers and a weakly bound molecule's free gliding are left out, so the spread isn't the whole error. These are single steps on an ideal face, and not rates of growth.", "celsius": [150, 250, 350], "pressures_Pa": {"precursor": 10, "inhibitor": 100, "co-reactant": 100}}, "surfaces": {"Cu(111)": {"is": "bare Cu(111)", "work_function_eV": {"r²SCAN+rVV10": 4.94}}, "Si₃N₄": {"is": "amorphous Si₃N₄ with 4.3 NH₂ and 4.3 NH per nm²", "note": "This is one patch of 1.2 nm² of one glass, whose sites differ from each other and from other patches'. Its top has tetrahedra that share an edge, which may be unusually reactive.", "slab's_band_edges_from_the_vacuum_eV": {"r²SCAN+rVV10": {"highest_filled": -4.53, "lowest_empty": -0.76}, "HSE06-D3(BJ)": {"highest_filled": -5.15, "lowest_empty": -0.75}}}}, "precursor_on_the_clean_surfaces": {"Cu(111)": {"cell": "1.48 nm², 108 atoms before the gas, 3×3 k-points and 540 eV", "doubts": ["Some of these results are doubtful; see the notes after them."], "whole_molecule": {"held_by": "2 bonds between its O and the face's Cu and 2 bonds between its C and the face's Cu", "shortest_distances_Å": {"its O to the face's Cu": 2.13, "its C to the face's Cu": 2.32}, "its_most_stretched_bond": "Ru–O, by 4%", "bader_charge_of_the_bound_molecule_e": -0.54, "binding_energy_eV": {"r²SCAN+rVV10": -1.18, "rev-vdW-DF2": -0.52, "optB88-vdW": -0.76, "spread": "0.66 eV (56%)"}, "vibrations": "calculated", "desorption": {"log10_prefactor_per_second_at_250_C": 21.0, "log10_rate_constant_per_second": {"r²SCAN+rVV10": [7.1, 9.8, 11.6], "rev-vdW-DF2": ["at once", "at once", "at once"], "optB88-vdW": [12.1, "at once", "at once"]}}}, "fastest_reaction_by_r²SCAN+rVV10_at_250_C": {"equation": "Ru(acac)₃ → C₁₅H₂₀O₆Ru* + H*, by C–H scission", "doubts": ["Some of these results are doubtful; see the notes after them."], "sort": "scission of one of its C–H bonds", "lengths_at_its_top_Å": {"C–H, parting": 1.59}, "bader_charge_of_the_gas's_atoms_at_its_end_e": -0.84, "reaction_energy_eV": {"r²SCAN+rVV10": -1.27, "rev-vdW-DF2": -0.46, "optB88-vdW": -0.66, "spread": "0.81 eV (64%)"}, "vibrations": "calculated", "log10_prefactor_per_second_at_250_C": 12.9, "notes_on_the_results": {"doubts": ["By r²SCAN+rVV10 at 250 °C its H could return within a second, so its rate holds only if that H is carried off."]}}, "other_reactions": [{"equation": "Ru(acac)₃ → Ru(acac)₂* + acac*", "r²SCAN+rVV10": {"reaction_energy_eV": -1.62}, "notes_on_the_results": {"doubts": ["At 250 °C its product mostly falls back."]}}], "notes_on_the_results": {"doubts": ["The lowest pose, at -2.17 eV in r²SCAN+rVV10, has one of the molecule's own bonds open. It isn't taken as the bound molecule, as a reaction's path opens such a bond on its way. That can be easy, and a molecule that settles in that pose is held more firmly, and may face higher barriers, than is given."]}}, "Si₃N₄": {"cell": "2.33 nm², 210 atoms before the gas, 1×1 k-points and 540 eV", "doubts": ["Some of these results are doubtful; see the notes after them."], "whole_molecule": {"held_by": "1 hydrogen bond between its O and the face's H", "shortest_distances_Å": {"its O to the face's H": 2.14}, "bader_charge_of_the_bound_molecule_e": -0.03, "binding_energy_eV": {"r²SCAN+rVV10": -1.18, "rev-vdW-DF2": -0.99, "optB88-vdW": -1.36, "HSE06-D3(BJ)": -1.31, "spread": "0.37 eV (31%)"}, "vibrations": "calculated", "desorption": {"log10_prefactor_per_second_at_250_C": 20.3, "log10_rate_constant_per_second": {"r²SCAN+rVV10": [7.5, 10.0, 11.6], "rev-vdW-DF2": [9.8, 11.8, "at once"], "optB88-vdW": [5.4, 8.3, 10.2], "HSE06-D3(BJ)": [5.9, 8.7, 10.5], "spread": [4.4, 3.5, null]}}}, "fastest_reaction_by_r²SCAN+rVV10_at_250_C": {"equation": "N–H* + Ru(acac)₃ → N–Ru(acac)₂* + Hacac", "sort": "exchange of its acac with the face's N–H", "lengths_at_its_top_Å": {"N–H, parting": 1.03, "H–O, forming": 1.74, "Ru–N, forming": 2.65}, "reaction_energy_with_the_by_product_in_the_gas_eV": {"r²SCAN+rVV10": 0.85, "rev-vdW-DF2": 0.79, "optB88-vdW": 0.59, "HSE06-D3(BJ)": 0.57, "spread": "0.28 eV (33%)"}, "the_same_with_the_product_settled_to_a_lower_form_which_the_rates_do_not_use_eV": {"r²SCAN+rVV10": 0.0, "rev-vdW-DF2": -0.03, "optB88-vdW": -0.18, "HSE06-D3(BJ)": -0.25, "spread": "0.25 eV"}, "desorption_barrier_of_the_by_product_eV": {"r²SCAN+rVV10": 1.43, "rev-vdW-DF2": 1.29, "optB88-vdW": 1.54, "HSE06-D3(BJ)": 1.27, "spread": "0.27 eV (19%)"}, "vibrations": "calculated", "log10_prefactor_per_second_at_250_C": 12.7}, "notes_on_the_results": {"doubts": ["D3's coefficients for Ru switch near these structures, by a step of about 0.13 eV for each such atom, so HSE06-D3(BJ)'s values are less sure."]}}}, "inhibitor_on_the_clean_surfaces": {"Cu(111)": {"cell": "0.88 nm², 64 atoms before the gas, 4×4 k-points and 510 eV", "whole_molecule": {"held_by": "1 bond between its S and the face's Cu", "shortest_distances_Å": {"its S to the face's Cu": 2.34}, "bader_charge_of_the_bound_molecule_e": 0.05, "binding_energy_eV": {"r²SCAN+rVV10": -1.14, "rev-vdW-DF2": -0.9, "optB88-vdW": -1.0, "spread": "0.24 eV (21%)"}, "vibrations": "calculated", "desorption": {"log10_prefactor_per_second_at_250_C": 17.3, "log10_rate_constant_per_second": {"r²SCAN+rVV10": [4.6, 7.0, 8.7], "rev-vdW-DF2": [7.4, 9.3, 10.6], "optB88-vdW": [6.3, 8.4, 9.9], "spread": [2.8, 2.3, 1.9]}}}, "fastest_reaction_by_r²SCAN+rVV10_at_250_C": {"equation": "BuSH → SBu* + H*, by S–H scission", "doubts": ["Some of these results are doubtful; see the notes after them."], "sort": "scission of its S–H bond", "lengths_at_its_top_Å": {"S–H, parting": 1.67}, "bader_charge_of_the_gas's_atoms_at_its_end_e": -0.68, "vibrations": "calculated", "log10_prefactor_per_second_at_250_C": 13.1, "notes_on_the_results": {"doubts": ["Its reaction energy is that of a lower form of the product, to which no way was calculated."]}}, "other_reactions": [{"equation": "BuSH → SH* + C₄H₉*", "doubts": ["Some of these results are doubtful; see the notes after them."], "notes_on_the_results": {"doubts": ["At 250 °C its product mostly falls back.", "Its reaction energy is that of a lower form of the product, to which no way was calculated."]}}]}, "Si₃N₄": {"cell": "1.16 nm², 105 atoms before the gas, 1×1 k-points and 510 eV", "whole_molecule": {"held_by": "1 hydrogen bond between its H and the face's N and 1 hydrogen bond between its S and the face's H", "shortest_distances_Å": {"its H to the face's N": 2.03, "its S to the face's H": 2.5}, "bader_charge_of_the_bound_molecule_e": -0.04, "binding_energy_eV": {"r²SCAN+rVV10": -0.77, "rev-vdW-DF2": -0.71, "optB88-vdW": -0.87, "HSE06-D3(BJ)": -0.88, "ωB97M-V": -0.77, "spread": "0.17 eV (22%)"}, "vibrations": "calculated", "desorption": {"log10_prefactor_per_second_at_250_C": 17.4, "log10_rate_constant_per_second": {"r²SCAN+rVV10": [9.4, 10.9, 11.9], "rev-vdW-DF2": [10.1, 11.5, 12.4], "optB88-vdW": [8.2, 9.9, 11.1], "HSE06-D3(BJ)": [8.0, 9.8, 11.0], "ωB97M-V": [9.4, 10.9, 11.9], "spread": [2.1, 1.7, 1.4]}}}, "fastest_reaction_by_r²SCAN+rVV10_at_250_C": {"equation": "NH₂* + BuSH → SBu* + NH₃", "sort": "condensation of its S–H with the face's N–H group", "lengths_at_its_top_Å": {"S–H, parting": 2.42, "H–N, forming": 1.02, "Si–S, forming": 2.84}, "reaction_energy_with_the_by_product_in_the_gas_eV": {"r²SCAN+rVV10": -0.19, "rev-vdW-DF2": -0.22, "optB88-vdW": -0.29, "HSE06-D3(BJ)": -0.34, "ωB97M-V": -0.2, "spread": "0.15 eV (79%)"}, "the_same_with_the_product_settled_to_a_lower_form_which_the_rates_do_not_use_eV": {"r²SCAN+rVV10": -0.32, "rev-vdW-DF2": -0.33, "optB88-vdW": -0.42, "HSE06-D3(BJ)": -0.46, "ωB97M-V": -0.36, "spread": "0.14 eV (44%)"}, "desorption_barrier_of_the_by_product_eV": {"r²SCAN+rVV10": 0.54, "rev-vdW-DF2": 0.51, "optB88-vdW": 0.57, "HSE06-D3(BJ)": 0.56, "ωB97M-V": 0.55, "spread": "0.06 eV (11%)"}, "vibrations": "calculated", "log10_prefactor_per_second_at_250_C": 11.6}, "other_reactions": [{"equation": "BuSH → SBu* + H*, by S–H scission, opening one of the face's Si–N bonds", "notes_on_the_results": {"doubts": ["At 250 °C its product mostly falls back."]}}]}}, "inhibitor_layers": {"Cu(111)": {"form": "a layer of C₄H₉S from BuSH, held by S–Cu bonds (BuSH → C₄H₉S* + ½ H₂)", "molecules_in_the_cell": 9, "molecules_per_nm2": 6.1, "height_Å": 7.9, "bonds_to_the_face": {"S–Cu": {"for_each_molecule": 3.0, "mean_Å": 2.31}}, "share_of_the_face_hidden_from_above": 0.97, "widest_opening_from_above_Å": 0.4, "widest_opening_with_one_missing_Å": 2.2, "energy_of_adding_the_first_eV": {"r²SCAN+rVV10": -1.59, "rev-vdW-DF2": -1.2, "optB88-vdW": -1.23, "spread": "0.39 eV (25%)"}, "loss_by_heat": {"equation": "C₄H₉S* → C₄H₉* + S*", "doubts": ["Some of these results are doubtful; see the notes after them."], "reaction_energy_eV": {"r²SCAN+rVV10": 1.39, "rev-vdW-DF2": 1.29, "optB88-vdW": 1.25, "spread": "0.14 eV (10%)"}, "vibrations": "calculated and estimated", "log10_rate_of_crossing_its_top_per_molecule_per_second": {"r²SCAN+rVV10": [-5.1, -1.6, 0.7], "rev-vdW-DF2": [-3.7, -0.5, 1.7], "optB88-vdW": [-3.4, -0.3, 1.9], "spread": [1.7, 1.3, 1.2]}, "notes_on_the_results": {"doubts": ["By r²SCAN+rVV10 at 250 °C its product mostly falls back, so its rate of crossing is an upper limit on its decomposing by this path.", "In C₄H₉S* → C₄H₉* + S* nothing was followed to the gas. Its products lie where the path ended, which may be far above their lowest places. So the molecule may decompose nearly as fast as it crosses that top."]}}, "loss_by_H₂": {"equation": "C₄H₉S* + H₂ → BuSH + H*", "reaction_energy_with_the_by_product_in_the_gas_eV": {"r²SCAN+rVV10": 1.69, "rev-vdW-DF2": 1.47, "optB88-vdW": 1.7, "spread": "0.23 eV (14%)"}, "the_same_with_the_product_settled_to_a_lower_form_which_the_rates_do_not_use_eV": {"r²SCAN+rVV10": 1.4, "rev-vdW-DF2": 1.22, "optB88-vdW": 1.45, "spread": "0.23 eV (16%)"}, "vibrations": "calculated", "notes_on_the_results": {"doubts": ["This is of H₂'s binding. No bound state of the whole molecule was found."]}}}, "Si₃N₄": {"height_Å": 4.0, "bonds_to_the_face": {"S–Si": {"for_each_molecule": 1.0, "mean_Å": 2.16}}, "share_of_the_face_hidden_from_above": 0.75, "widest_opening_with_one_missing_Å": 5.9, "face's_protons_left_in_the_cell": {"N–H": 9}, "energy_of_adding_the_first_eV": {"r²SCAN+rVV10": -0.42, "rev-vdW-DF2": -0.42, "optB88-vdW": -0.54, "HSE06-D3(BJ)": -0.61, "ωB97M-V": -0.45, "spread": "0.19 eV (45%)"}, "notes_on_the_results": {"doubts": ["By r²SCAN+rVV10 this form wouldn't be taken up in 100 s at 100 Pa and then stay for a second, between 100 and 300 °C, so the layer may not form."]}}}, "precursor_on_a_full_layer": {"Cu(111)": {"note": "These take the layer as given, though r²SCAN+rVV10 doesn't show it to stay at 350 °C.", "cell": "1.48 nm², with 234 atoms in the slab and its layer, 2×2 k-points and a cutoff of 540 eV", "whole_molecule": {"held_by": "no bond or hydrogen bond, going by distances", "shortest_distances_Å": {"its H to an inhibitor's H": 2.27}, "height_of_its_Ru_above_the_undisturbed_layer's_highest_heavy_atom_Å": 4.6, "bader_charge_of_the_bound_molecule_e": -0.13, "binding_energy_eV": {"r²SCAN+rVV10": -0.51, "rev-vdW-DF2": -0.49, "optB88-vdW": -0.79, "spread": "0.30 eV (59%)"}, "vibrations": "estimated", "desorption": {"log10_rate_constant_per_second": {"r²SCAN+rVV10": ["at once", "at once", "at once"], "rev-vdW-DF2": ["at once", "at once", "at once"], "optB88-vdW": [11.5, "at once", "at once"]}}}}, "Si₃N₄": "It wasn't calculated, since this layer isn't shown to stay at any of these temperatures, by any of the methods."}, "precursor_on_a_layer_with_one_molecule_missing": {"Cu(111)": {"note": "These take the layer as given, though r²SCAN+rVV10 doesn't show it to stay at 350 °C.", "cell": "1.48 nm², with 220 atoms in the slab and its layer, 2×2 k-points and a cutoff of 540 eV", "whole_molecule": {"held_by": "no bond or hydrogen bond, going by distances", "shortest_distances_Å": {"its O to an inhibitor's H": 2.44}, "height_of_its_Ru_above_the_undisturbed_layer's_highest_heavy_atom_Å": 2.7, "bader_charge_of_the_bound_molecule_e": -0.11, "binding_energy_eV": {"r²SCAN+rVV10": -1.06, "rev-vdW-DF2": -0.96, "optB88-vdW": -1.44, "spread": "0.48 eV (45%)"}, "vibrations": "estimated", "desorption": {"log10_prefactor_per_second_at_250_C": 19.6, "log10_rate_constant_per_second": {"r²SCAN+rVV10": [8.3, 10.5, 11.9], "rev-vdW-DF2": [9.4, 11.4, 12.7], "optB88-vdW": [3.7, 6.8, 8.8], "spread": [5.7, 4.6, 3.9]}}}, "fastest_reaction_by_r²SCAN+rVV10_at_250_C": {"equation": "Ru(acac)₃ → C₁₅H₂₀O₆Ru* + H*, by C–H scission", "doubts": ["Some of these results are doubtful; see the notes after them."], "sort": "scission of one of its C–H bonds", "lengths_at_its_top_Å": {"C–H, parting": 2.06}, "vibrations": "estimated", "log10_prefactor_per_second_at_250_C": 11.4, "notes_on_the_results": {"doubts": ["Its saddle wasn't followed down to the reactants and the products.", "Its product is a neutral RuC₁₅H₂₀O₆ with no bond to the face or the layer, which could desorb. That wasn't calculated, so its rate isn't that of anything's staying, and leaves out any escape before that product falls back."]}}, "other_reactions": [{"equation": "Ru(acac)₃ → Ru(acac)₂* + acac*", "doubts": ["Its way in between the inhibitors wasn't followed all the way from the gas, and may have a higher point.", "Some of these results are doubtful; see the notes after them."], "notes_on_the_results": {"doubts": ["At 250 °C its product mostly falls back.", "Its saddle wasn't followed down to the reactants and the products.", "Its product is a neutral CuRuC₁₅H₂₁O₆ with no bond to the face or the layer, which could desorb. That wasn't calculated, so its rate isn't that of anything's staying, and leaves out any escape before that product falls back.", "The search drew one of the face's own Cu atoms 8.3 Å up, and the energies include that. No barrier to that was calculated.", "The search drew one of the face's own Cu atoms 8.8 Å up in the products, and the energies include that. No barrier to that was calculated."]}}]}, "Si₃N₄": "It wasn't calculated, since this layer isn't shown to stay at any of these temperatures, by any of the methods."}, "comparison": {"about": "These are calculated steps on ideal slabs, and no forecast of whether or where a film grows, even where the methods agree. A rule that we built on such steps called 22 of 50 published cases of selective deposition rightly (44%), where always saying “no selectivity” gets 25. What follows comes from the same states as the rates above. The precursor's uptake is how often an empty site gains it for at least a second. Where the bound molecule stays that long, every collision is assumed to count, less any that a calculated saddle before that state turns back. Otherwise it's the collisions times the chance of its likeliest reaction that leaves its central atom there. It has a range where a product can fall back or carry that atom off, or where the whole molecule, if it ignored its neighbours, would fill most sites but leaves within a second, as the further step that uses that state up takes a second or no time. Where r²SCAN+rVV10 has a by-product leave within that second, its calculated exit is the further step, and gives no range. By our own criterion the inhibitor stays where a lone molecule takes the layer's form within 100 s at 100 Pa, and then can't return to the gas within a second. A form that loses an H to a metal, or an acidic one to a bare metallic nitride's N or a metal's adsorbed O (whose hop to the metal is assumed), stays instead unless it's over 0.2 eV uphill in free energy, with that H adsorbed or gone as H₂ at 0.1 Pa, and always where we lack the H's energy. The layer is then taken to be complete, unless heat removes one of its molecules, or takes one over the top of a scission on a metal (other than a β hydrogen's), within a second, which may only thin it, and the precursor then has no rate. Nor has it where a form that wouldn't last crosses such a top, or loses one of two fragments other than H, sooner than it returns to the gas. Otherwise, where no form stays the surface is taken to be clean, though a few molecules may still break there, and where only another form does, whose layer wasn't calculated, the precursor has no rate. A layer is full by our own cut-off on what a further molecule gains, and a missing molecule's site is as it was before the inhibitor came. Further bonds, cross-links and reactions of a molecule's leftover ligands are left out, and only a few sorts of loss were searched. A form that has given off a by-product is assumed not to return, though on a hydroxylated oxide it might, by taking a neighbouring OH's proton.", "the_inhibitor's_fate": {"Cu(111)": {"r²SCAN+rVV10": ["stays", "stays", "may decompose"], "rev-vdW-DF2": ["stays", "stays", "may decompose"], "optB88-vdW": ["stays", "stays", "thins or decomposes"]}, "Si₃N₄": {"r²SCAN+rVV10": ["reacts too slowly to stay", "reacts too slowly to stay", "reacts too slowly to stay"], "rev-vdW-DF2": ["reacts too slowly to stay", "reacts too slowly to stay", "reacts too slowly to stay"], "optB88-vdW": ["reacts too slowly to stay", "reacts too slowly to stay", "reacts too slowly to stay"], "HSE06-D3(BJ)": ["reacts too slowly to stay", "reacts too slowly to stay", "reacts too slowly to stay"], "ωB97M-V": ["reacts too slowly to stay", "reacts too slowly to stay", "reacts too slowly to stay"]}}, "log10_of_the_precursor's_uptake_on_Cu(111)_over_that_on_Si₃N₄": {"without the inhibitor": {"r²SCAN+rVV10": [14.0, "10.3 to 11.8", "8.6 to 9.8"], "rev-vdW-DF2": ["6.2 to 8.4", "4.6 to 6.6", "3.8 to 5.4"], "optB88-vdW": ["4.5 to 6.2", "1.5 to 4.8", "1.2 to 4.0"], "spread": [9.5, 8.8, 7.4]}}, "at_250_C": {"the inhibitor": "By r²SCAN+rVV10, on Cu(111) the inhibitor stays, and on Si₃N₄ it reacts too slowly to stay. On Cu(111) heat breaks up a better-held molecule of the layer in very roughly 10^2 s (C₄H₉S* → C₄H₉* + S*, +1.4 eV), though its fragments lie so high, where its path ended, that they would nearly always rejoin. What that leaves can differ from the calculated gap. On Si₃N₄ the inhibitor would react in about 10^4.7 s, so a longer dose or a slightly lower barrier would leave some of it.", "without the inhibitor": "By r²SCAN+rVV10, on Cu(111) the precursor is taken up by reacting (Ru(acac)₃ → C₁₅H₂₀O₆Ru* + H*, by C–H scission), at about 10^1 s⁻¹, or at about 10^3 s⁻¹ if the product of another path (Ru(acac)₃ → Ru(acac)₂* + acac*), which can fall back, is used up at once. On Cu(111) that holds only if the H that it loses doesn't return. On Si₃N₄ the precursor is taken up by reacting (N–H* + Ru(acac)₃ → N–Ru(acac)₂* + Hacac), at about 10^-9 s⁻¹. Its calculated uptake is at least tenfold faster on Cu(111) by all 3 methods."}}, "run_times": {"about": "Measured hours of all the calculations that this pair draws on, most of which other records share. A card is a GPU.", "programs": ["dft", "dft", "PET-MAD-S 1.6.0", "dft-python", "simple-dftd3 1.7"], "r²SCAN+rVV10": {"core_hours": 7099.97}, "rev-vdW-DF2": {"core_hours": 375.78}, "optB88-vdW": {"core_hours": 302.06}, "HSE06-D3(BJ)": {"core_hours": 90.41, "card_hours": 0.08}, "ωB97M-V": {"core_hours": 55.7, "card_hours": 0.12}, "searches, and other runs": {"core_hours": 1593.08, "card_hours": 0.33}}}